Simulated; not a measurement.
{"formula": "Sc5AgIn4", "space_group": "P4/mmm", "property": "relaxed structure and formation energy", "method": {"name": "r²SCAN", "program": "dft", "known_error": "On alloys and other crystals with few anions or none in our tests, it missed measured formation enthalpies by 0.05 eV per atom and volumes by 1.5% on average. Its competing phases and elements may have used any of our builds. Put on one zero, their energies agreed within 0.13 meV per atom in nine of ten, but about one magnetic run in fifty ended in another state."}, "notes": ["A learned potential took the relaxation's first steps, and DFT finished it. No distortion of lower symmetry was looked for, except any that an order of spins or orbitals brings, so the crystal may be unstable against one.", "The hull is built from a list of measured and predicted phases of these elements, in the same method. Most of those were relaxed by a learned potential and then loosely by DFT, which in a few left the potential's cell as it was.", "In our tests the cohesive energies of 22 transition metals missed by 0.4 eV per atom on average, and a compound carries its elements' errors in proportion.", "The states at the Fermi level are averaged over about 0.1 eV.", "A label such as Sc1 counts that element's sites, in the structure's order.", "The formation energy is relative to hcp Sc (ferromagnetic in r²SCAN, unlike the real metal; the moments lower that metal by about 40 meV per Sc atom), fcc Ag and tetragonal In.", "Our list of phases has no other structure of this formula, so none was compared.", "r²SCAN can give a metal moments that are too large, or that the real one lacks, and can choose the wrong order."], "caution": "Some of these results are doubtful; see the notes after them.", "values": {"formation_energy_eV_per_atom": -0.487, "energy_above_hull_meV_per_atom": 17, "cohesive_energy_eV_per_atom": 3.75, "band_gap_eV": 0.0, "states_at_fermi_level_per_eV_per_atom": 0.61, "unenhanced_sommerfeld_coefficient_mJ_per_K2_per_mol_of_atoms": 1.43, "density_g_per_cm3": 6.01, "volume_Å3_per_atom": 21.89, "magnetic_order": "ferrimagnetic", "kind_of_order_is_decided_in_this_method": false, "net_moment_μB_per_formula_unit": 0.15, "dimensions_of_bonding": 3, "is_polar": false, "nearest_neighbours_Å": {"Sc–Ag": 2.94, "Sc–In": 3.1}, "neighbours": {"Sc1": "8 In at 3.13 Å and 4 Sc at 3.28 Å [cuboctahedron]", "Sc2": "8 In at 3.13 Å and 4 Sc at 3.28 Å [cuboctahedron]", "Sc3": "4 Ag at 2.94 Å, 4 In at 3.10 Å and 5 Sc (4 at 3.28 and 1 at 3.60 Å)", "Ag": "8 Sc at 2.94 Å and 4 Ag at 3.28 Å [distorted cuboctahedron]", "In1": "8 Sc at 3.13 Å and 4 In at 3.28 Å [cuboctahedron]", "In2": "8 Sc (4 at 3.10 and 4 at 3.13 Å) and 4 In at 3.28 Å [cuboctahedron]"}, "shortest_distances_of_other_pairs_Å": {"Ag–In": 3.85}, "lowest_mixture_of_other_formulas": [{"formula": "ScIn", "space_group": "P4/mmm", "share_of_atoms": 0.7, "formation_energy_eV_per_atom": -0.556, "structure_is_from": "the Materials Project"}, {"formula": "ScAg2", "space_group": "I4/mmm", "share_of_atoms": 0.15, "formation_energy_eV_per_atom": -0.292, "structure_is_from": "the Materials Project"}, {"formula": "Sc2In", "space_group": "P6_3/mmc", "share_of_atoms": 0.15, "formation_energy_eV_per_atom": -0.477, "structure_is_from": "the Materials Project"}], "energy_above_that_mixture_meV_per_atom": 17}, "structure": {"cell": {"a": 3.283, "c": 20.307}, "sites": [["Sc", "1a", 0, 0, 0], ["Sc", "2g", 0, 0, 0.2069], ["Sc", "2g", 0, 0, 0.4113], ["Ag", "1d", 0.5, 0.5, 0.5], ["In", "2h", 0.5, 0.5, 0.1037], ["In", "2h", 0.5, 0.5, 0.3104]], "relaxed_in": "r²SCAN", "before_relaxation": {"source": "a calculated one from the Alexandria database", "space_group": "P4/mmm", "cell": {"a": 3.358, "c": 19.609}, "sites": [["Sc", "1a", 0, 0, 0], ["Sc", "2g", 0, 0, 0.2063], ["Sc", "2g", 0, 0, 0.4109], ["Ag", "1d", 0.5, 0.5, 0.5], ["In", "2h", 0.5, 0.5, 0.1035], ["In", "2h", 0.5, 0.5, 0.3099]]}}, "notes_on_the_results": {"notes": ["The relaxed crystal is itself among the listed phases, one from Alexandria.", "The magnetic order is undecided, since the lowest states are too close to rank with confidence."]}, "run_times": {"relaxation_and_ground_state": ["The learned potential PET-MAD, first guess at the structure, which DFT may not use (10 atoms): 14 s on 4 vCPUs (AMD EPYC).", "r²SCAN single point, 14 runs (10 atoms): from 11 s (196 k-points, light settings) to 39 s (196 k-points, spin-polarised, light settings) on 4 vCPUs, summing to 6.0 min.", "r²SCAN single point, 16 runs (spin-polarised): from 15 s (20 atoms, 144 k-points, light settings) to 39 s (20 atoms, 208 k-points) on 16 vCPUs (AMD EPYC), summing to 6.6 min.", "r²SCAN relaxation, 6 runs (spin-polarised): from 22 s (10 atoms, 196 k-points, 6 steps) to 83 s (20 atoms, 208 k-points, 5 steps) on 16 vCPUs (AMD EPYC), summing to 4.2 min.", "r²SCAN single point, 9 runs (spin-polarised, light settings): from 23 s (20 atoms, 121 k-points) to 1.7 min (40 atoms, 72 k-points) on 16 vCPUs (AMD EPYC), summing to 5.5 min.", "r²SCAN single point with band energies (10 atoms, 484 k-points, bands at 126 k-points, spin-polarised): 19 s on 16 vCPUs (AMD EPYC).", "Together these used 4.8 vCPU-hours."]}}